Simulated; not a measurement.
{"material": "amorphous SiO₂/largely crystalline HfO₂ with an oxide layer of 75% Ho and 25% Nb", "family": "dipole layers between amorphous silica and largely crystalline hafnia", "design": {"dopant": "Nb", "codopant": "Ho", "share": 75}, "added_cations_1e14_per_cm2": {"Ho": 5.44, "Nb": 1.81}, "method": "Learned potentials made this structure. NEP89 quenched the two films, and PET-MAD relaxed them, and then, with every mass set to 25 u, melted the middle of the stack at 5000 K, held it at 3200 K for 4.5 ps, cooled it to 1400 K in 9 ps and then to 100 K, and relaxed it. r²SCAN in our DFT code at 500 eV (PAW, Γ point, dipole correction) then relaxed it for up to 12 steps, towards 0.12 eV/Å. Atoms tagged 0 stayed where the potentials put them, and those tagged 2 moved as one body. The undoped stacks' and crystalline oxides' values were calculated beforehand in our DFT code, with the same PAW files. A threshold shift is the vacuum step of a blank, which is the same stack with a layer of HfO₂, less this stack's. The learned potential is poor for open 4f shells, so it melted Y in place of Ho, and only the DFT relaxation tells the two apart. There Ho is trivalent, with its 4f electrons held in the core, so their levels are left out of the gap.", "check_against_measurements": "This method missed its check: for six elements, differences between mean shifts were 0.32 V off, where 0.25 was allowed and predicting no change gives 0.44. That supports a large change's direction, and not its size. The other quantities are unchecked. No measured shift was compared for Ho. No measured shift was compared for Nb.", "limits": "There is no silicon channel, gate metal or fixed charge, and the layer was put at the interface by hand. The potentials have no explicit long-range electrostatics. PET-MAD's energies favour large dipoles more than r²SCAN's do, so it probably exaggerates differences between layers. The slab's free faces can set its gap. The melt's height is fixed by an assumed volume for each oxide, which the added thickness mostly repeats.", "note": "This is one small glass. Its step scatters from glass to glass by 0.6 to 1.2 V, depending on the layer, so only the mean of many is a prediction. A state's shares are as our DFT code divides it among the atoms, and another division would give other shares.", "caution": "Some of these results are doubtful; see the notes after them.", "zero_of_the_shifts": "The blank only adds HfO₂ to HfO₂, which should shift nothing, yet its vacuum step lies 0.26 ± 0.05 V from that of the stack with no layer, for an unknown cause. So the zero of these shifts is unsure by about that much, and those from the blank were mostly more negative than the measured ones.", "threshold_shift_of_all_cells_V": {"mean": -0.393, "standard_error": 0.077, "cells": 127, "mean_from_the_stack_with_no_layer": -0.137}, "r2SCAN": {"vacuum_step_hafnia_less_silica_eV": -1.722, "slab_gap_eV": 3.513, "highest_filled_state_shares": {"O": 0.95, "Si": 0.03, "Hf": 0.0, "Ho": 0.01, "Nb": 0.0}, "lowest_empty_state_shares": {"O": 0.38, "Si": 0.01, "Hf": 0.07, "Ho": 0.01, "Nb": 0.53}, "threshold_shift_V": 0.307, "largest_force_left_eV_per_angstrom": 0.09, "dopants": {"Ho": {"effective_coordination_number": 4.92, "oxygen_bond_angstrom": 2.248, "share_of_its_oxygens_on_Si": 0.6, "share_of_its_oxygens_on_Hf": 0.4}, "Nb": {"effective_coordination_number": 4.93, "oxygen_bond_angstrom": 1.943, "share_of_its_oxygens_on_Si": 0.3, "share_of_its_oxygens_on_Hf": 0.5}}, "Si_O_Si_bridges": 40, "oxygens_on_one_Si": 16, "O_O_bonds": 0}, "structure_from_the_learned_potentials": {"cell_angstrom": [10.5, 10.5, 29.0], "elements": "O O O O O Si Si O Si Si Si O Si Si O O O Si O Si Si O O Si Si Si O O O O O Si O O O O O O O O Si O O O Si O O O O O O O O Si O O O Si Si O Si Si Si O Si O Si O O O O O Hf O O O Hf O Hf O O O O O O O Hf O O O Hf Hf O O O O Hf O O O O O O Hf Hf O Hf O Hf O O Hf O O Hf Hf O O Hf O Hf O Hf O Hf O Hf O O Hf O Hf O O Hf O O O O O O O Hf Hf Ho Ho Ho O O O Ho Nb O O O O Ho Nb O O O O O O O Ho", "tags": "1010110000001111001011010011000100110011101000010101110010110100101101102112222212121122122122212121111111122221112221122112111222121212212112111111111111111111111111", "positions_angstrom": [[9.584, 4.981, 13.056], [6.463, 9.793, 5.298], [0.403, 6.52, 11.27], [7.145, 3.904, 5.679], [3.504, 1.64, 11.249], [9.259, 0.979, 8.999], [5.062, 9.721, 6.136], [4.737, 3.018, 6.222], [2.286, 0.317, 6.216], [1.471, 7.931, 7.485], [6.609, 5.971, 8.571], [3.157, 4.156, 7.952], [1.612, 7.191, 10.449], [9.49, 5.817, 11.656], [1.264, 8.037, 9.11], [2.363, 8.128, 11.54], [5.326, 6.929, 8.197], [5.747, 4.28, 6.414], [10.057, 9.852, 12.542], [3.699, 2.698, 7.412], [10.014, 0.631, 11.551], [4.946, 3.734, 10.52], [3.79, 0.089, 5.58], [2.145, 2.459, 11.678], [8.681, 3.822, 6.247], [6.807, 9.943, 8.566], [0.867, 1.477, 11.845], [6.021, 1.328, 10.977], [4.597, 8.189, 6.026], [6.177, 4.528, 7.965], [0.676, 4.201, 8.591], [4.764, 2.123, 10.289], [8.748, 3.639, 7.867], [8.982, 10.395, 5.359], [10.2, 7.678, 13.95], [6.59, 5.893, 10.176], [1.889, 9.407, 6.928], [8.011, 6.479, 7.851], [9.698, 2.361, 9.739], [7.65, 0.815, 8.898], [2.144, 4.487, 9.198], [4.516, 2.015, 8.631], [2.184, 3.351, 13.051], [9.978, 0.842, 7.575], [9.97, 1.032, 5.959], [5.452, 10.163, 7.675], [8.366, 7.775, 5.536], [2.067, 3.479, 10.446], [2.732, 6.909, 7.233], [1.677, 9.244, 16.749], [0.962, 0.732, 5.352], [5.118, 4.403, 15.001], [5.002, 5.866, 12.105], [2.949, 8.394, 13.066], [9.45, 2.54, 5.6], [2.49, 1.681, 7.089], [6.698, 1.512, 13.634], [7.912, 9.303, 5.877], [7.076, 0.912, 12.183], [6.436, 9.026, 9.799], [9.066, 6.73, 6.591], [5.903, 4.816, 11.245], [4.341, 6.862, 6.887], [4.889, 5.607, 5.982], [4.041, 3.672, 16.012], [9.337, 5.275, 5.909], [9.699, 3.861, 9.164], [7.536, 7.153, 14.164], [0.046, 7.358, 6.921], [2.496, 5.926, 9.871], [9.201, 4.887, 10.313], [7.828, 9.237, 7.511], [9.743, 9.183, 22.162], [2.645, 4.305, 15.509], [9.092, 7.271, 17.946], [0.356, 0.433, 21.882], [7.075, 7.433, 23.253], [5.923, 2.183, 23.692], [4.484, 2.181, 22.172], [3.115, 9.175, 23.634], [9.507, 9.101, 19.977], [0.671, 5.684, 23.698], [8.214, 9.472, 14.8], [5.924, 5.686, 23.692], [9.926, 8.577, 16.262], [9.609, 1.977, 19.993], [7.076, 3.934, 23.258], [3.114, 5.678, 23.646], [1.713, 9.4, 19.486], [0.357, 3.932, 21.885], [9.74, 2.184, 22.165], [0.122, 8.98, 18.184], [3.078, 0.432, 21.687], [5.604, 3.931, 21.876], [3.115, 2.174, 23.651], [6.694, 8.103, 16.802], [9.742, 5.684, 22.161], [1.832, 1.921, 19.215], [0.672, 2.181, 23.702], [7.023, 9.093, 19.346], [4.293, 2.175, 19.891], [6.878, 5.764, 19.02], [4.14, 7.736, 17.889], [2.978, 0.374, 19.661], [5.37, 1.83, 17.85], [7.91, 5.619, 16.135], [5.478, 9.179, 18.05], [5.605, 7.43, 21.867], [4.486, 5.679, 22.172], [3.081, 7.419, 21.686], [8.362, 2.187, 23.63], [8.026, 7.253, 19.652], [4.318, 9.206, 20.026], [3.758, 5.683, 19.951], [1.824, 7.429, 23.271], [1.822, 3.928, 23.278], [8.331, 3.933, 21.673], [0.961, 2.025, 16.325], [1.107, 7.796, 15.339], [8.331, 0.437, 21.673], [7.072, 0.434, 23.255], [9.392, 3.913, 17.85], [0.154, 2.298, 18.226], [8.362, 9.184, 23.623], [3.121, 3.85, 19.473], [4.115, 2.04, 15.929], [8.324, 0.425, 19.603], [3.079, 3.921, 21.694], [0.672, 9.181, 23.699], [4.488, 9.18, 22.164], [1.366, 4.236, 18.605], [1.824, 0.429, 23.273], [8.984, 2.953, 14.984], [0.359, 7.434, 21.877], [7.51, 4.487, 17.654], [5.924, 9.183, 23.685], [8.363, 5.687, 23.625], [2.573, 6.996, 13.956], [8.333, 7.431, 21.67], [4.497, 8.666, 12.874], [9.614, 5.899, 20.005], [5.602, 0.433, 21.87], [0.051, 5.678, 18.162], [3.038, 7.572, 19.48], [2.49, 0.509, 15.814], [7.732, 1.121, 15.437], [7.568, 4.407, 14.142], [7.26, 9.745, 12.293], [9.919, 10.45, 10.069], [1.289, 7.172, 18.546], [6.039, 7.959, 11.554], [8.779, 8.6, 13.153], [6.727, 2.917, 16.747], [4.277, 3.791, 17.694], [2.184, 9.428, 14.119], [6.831, 1.603, 19.165], [0.466, 3.867, 14.835], [8.168, 7.648, 15.896], [6.267, 0.238, 16.908], [9.674, 0.403, 17.96], [8.446, 7.138, 11.778], [3.947, 0.241, 17.884], [8.619, 1.403, 11.896], [6.994, 4.126, 12.139], [0.492, 5.932, 16.099], [3.557, 5.084, 13.561]]}, "structure_after_r2SCAN": {"cell_angstrom": [10.5, 10.5, 29.0], "elements": "O O O O O Si Si O Si Si Si O Si Si O O O Si O Si Si O O Si Si Si O O O O O Si O O O O O O O O Si O O O Si O O O O O O O O Si O O O Si Si O Si Si Si O Si O Si O O O O O Hf O O O Hf O Hf O O O O O O O Hf O O O Hf Hf O O O O Hf O O O O O O Hf Hf O Hf O Hf O O Hf O O Hf Hf O O Hf O Hf O Hf O Hf O Hf O O Hf O Hf O O Hf O O O O O O O Hf Hf Ho Ho Ho O O O Ho Nb O O O O Ho Nb O O O O O O O Ho", "tags": "1010110000001111001011010011000100110011101000010101110010110100101101102112222212121122122122212121111111122221112221122112111222121212212112111111111111111111111111", "positions_angstrom": [[9.748, 4.857, 12.965], [6.463, 9.793, 5.298], [0.503, 6.475, 11.212], [7.145, 3.904, 5.679], [3.503, 1.544, 11.182], [9.261, 0.958, 8.997], [5.062, 9.721, 6.136], [4.737, 3.018, 6.222], [2.286, 0.317, 6.216], [1.471, 7.931, 7.485], [6.609, 5.971, 8.571], [3.157, 4.156, 7.952], [1.705, 7.156, 10.403], [9.612, 5.742, 11.61], [1.297, 8.036, 9.108], [2.53, 8.056, 11.464], [5.326, 6.929, 8.197], [5.747, 4.28, 6.414], [10.155, 9.849, 12.565], [3.699, 2.698, 7.412], [10.037, 0.585, 11.529], [5.003, 3.636, 10.598], [3.79, 0.089, 5.58], [2.178, 2.396, 11.614], [8.681, 3.822, 6.247], [6.807, 9.943, 8.566], [0.868, 1.471, 11.784], [6.021, 1.186, 10.966], [4.597, 8.189, 6.026], [6.177, 4.528, 7.965], [0.676, 4.201, 8.591], [4.795, 2.041, 10.28], [8.748, 3.639, 7.867], [8.982, 10.395, 5.359], [10.471, 7.561, 13.743], [6.629, 5.829, 10.167], [1.889, 9.407, 6.928], [8.011, 6.479, 7.851], [9.711, 2.337, 9.729], [7.65, 0.814, 8.902], [2.15, 4.47, 9.184], [4.516, 2.015, 8.631], [2.287, 3.238, 13.011], [9.978, 0.842, 7.575], [9.97, 1.032, 5.959], [5.452, 10.163, 7.675], [8.366, 7.775, 5.536], [2.106, 3.463, 10.429], [2.732, 6.909, 7.233], [1.968, 8.969, 16.604], [0.962, 0.732, 5.352], [5.37, 4.155, 14.893], [5.175, 5.764, 12.155], [3.179, 8.226, 12.962], [9.45, 2.54, 5.6], [2.49, 1.681, 7.089], [6.733, 1.261, 13.61], [7.912, 9.303, 5.877], [7.11, 0.744, 12.135], [6.463, 8.989, 9.774], [9.066, 6.73, 6.591], [6.021, 4.712, 11.254], [4.341, 6.862, 6.887], [4.889, 5.607, 5.982], [4.329, 3.388, 15.908], [9.337, 5.275, 5.909], [9.71, 3.831, 9.147], [7.872, 6.798, 14.113], [0.046, 7.358, 6.921], [2.572, 5.899, 9.817], [9.228, 4.871, 10.272], [7.828, 9.237, 7.511], [10.112, 8.802, 21.974], [2.912, 4.028, 15.467], [9.467, 6.952, 17.805], [0.725, 0.052, 21.694], [7.444, 7.052, 23.065], [6.292, 1.802, 23.504], [4.853, 1.8, 21.984], [3.484, 8.794, 23.446], [9.857, 8.749, 19.817], [1.04, 5.303, 23.51], [8.386, 9.187, 14.746], [6.293, 5.306, 23.504], [10.197, 8.312, 16.119], [9.974, 1.615, 19.829], [7.444, 3.553, 23.07], [3.483, 5.297, 23.458], [2.064, 9.012, 19.336], [0.726, 3.55, 21.697], [10.109, 1.802, 21.976], [0.462, 8.644, 18.038], [3.447, 0.051, 21.499], [5.973, 3.55, 21.688], [3.484, 1.793, 23.463], [7.027, 7.728, 16.718], [10.111, 5.302, 21.973], [2.202, 1.536, 18.961], [1.04, 1.8, 23.514], [7.366, 8.769, 19.194], [4.638, 1.793, 19.715], [7.233, 5.422, 18.906], [4.468, 7.396, 17.686], [3.316, -0.008, 19.481], [5.685, 1.491, 17.702], [8.197, 5.274, 16.112], [5.807, 8.838, 17.889], [5.974, 7.048, 21.678], [4.855, 5.298, 21.983], [3.45, 7.038, 21.498], [8.731, 1.806, 23.442], [8.371, 6.924, 19.483], [4.679, 8.835, 19.834], [4.107, 5.312, 19.771], [2.192, 7.048, 23.083], [2.191, 3.547, 23.09], [8.7, 3.552, 21.485], [1.224, 1.718, 16.137], [1.353, 7.568, 15.167], [8.7, 0.056, 21.485], [7.441, 0.053, 23.067], [9.733, 3.558, 17.654], [0.486, 1.959, 18.059], [8.731, 8.803, 23.434], [3.45, 3.483, 19.308], [4.392, 1.756, 15.818], [8.657, 0.083, 19.418], [3.448, 3.54, 21.506], [1.041, 8.8, 23.511], [4.857, 8.799, 21.976], [1.683, 3.887, 18.482], [2.193, 0.048, 23.085], [9.208, 2.708, 14.788], [0.728, 7.053, 21.689], [7.822, 4.085, 17.578], [6.293, 8.802, 23.497], [8.732, 5.306, 23.437], [2.835, 6.797, 13.813], [8.702, 7.05, 21.482], [4.716, 8.539, 12.8], [9.97, 5.542, 19.815], [5.971, 0.052, 21.682], [0.382, 5.334, 17.986], [3.389, 7.188, 19.274], [2.777, 0.237, 15.679], [7.96, 0.895, 15.265], [7.828, 4.246, 14.051], [7.414, 9.591, 12.224], [9.923, 10.408, 10.048], [1.656, 6.804, 18.318], [6.218, 7.831, 11.478], [8.972, 8.468, 13.086], [7.01, 2.586, 16.579], [4.616, 3.479, 17.578], [2.406, 9.23, 14.018], [7.216, 1.335, 18.977], [0.698, 3.589, 14.734], [8.499, 7.285, 15.808], [6.609, -0.087, 16.781], [10.012, 0.06, 17.813], [8.55, 7.045, 11.716], [4.273, -0.117, 17.696], [8.624, 1.324, 11.859], [7.148, 4.002, 12.076], [0.694, 5.663, 15.877], [3.767, 4.859, 13.539]]}, "notes_on_the_results": {"known_limit": "Where our DFT code holds a lanthanide's 4f shell in the core, it uses pslibrary's PAW files with an added f projector. That projector was set by agreement with VASP, so a repeat in VASP isn't wholly independent. "}, "run_times": ["melt and quench of 2 cells with the learned potential PET-MAD, 64 runs (166 atoms): 2,017 to 4,886 s each on 4 vCPUs (AMD EPYC, Intel Xeon).", "r²SCAN relaxation in our DFT code, 128 runs (166 atoms): 128 to 1,450 s each on 16 vCPUs (AMD EPYC, Intel Xeon).", "HSE06 single point in our DFT code, 4 runs (166 atoms): 413 to 630 s each on 16 vCPUs (AMD EPYC)."]}